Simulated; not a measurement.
{"formula": "CaRuSb", "space_group": "P4/nmm", "property": "electric field gradients and quadrupole couplings", "method": {"name": "r²SCAN", "program": "dft", "known_error": "In our tests on 74 crystals, 83 quadrupole couplings of various elements lay typically 10% from the measured ones, and within 25% four times in five, though small ones can be far off."}, "notes": ["The gradients are for atoms at rest. Vzz is the tensor's principal value of largest size. A coupling is the size of eQVzz/h, for the isotope's tabulated quadrupole moment Q (Stone, IAEA, INDC(NDS)-0833, 2021).", "Spin–orbit coupling is left out, which can move the gradients at and beside Sb. In our tests it moved some heavy elements' by next to nothing, and Bi's in Bi₂Se₃ by over half."], "caution": "Some of these results are doubtful; see the notes after them.", "structure": {"origin_choice": 2, "cell": {"a": 4.461, "c": 6.915}, "sites": [["Ca", "2c", 0.25, 0.25, 0.3071], ["Ru", "2a", 0.75, 0.25, 0], ["Sb", "2c", 0.25, 0.25, 0.7929]], "relaxed_in": "r²SCAN", "starting_structure": "a calculated one from the Alexandria database"}, "values": {"sites": {"Ca": {"Vzz_1e21_V_per_m2": -0.67, "asymmetry": 0.0, "isotope": "43Ca", "quadrupole_coupling_size_MHz": 0.663, "highest_NQR_line_MHz": 0.142}, "Ru": {"Vzz_1e21_V_per_m2": 0.75, "asymmetry": 0.0, "isotope": "101Ru", "quadrupole_coupling_size_MHz": 8.35, "highest_NQR_line_MHz": 2.51}, "Sb": {"Vzz_1e21_V_per_m2": -4.66, "asymmetry": 0.0, "Vzz_axis": "along c", "isotope": "121Sb", "quadrupole_coupling_size_MHz": 61.2, "highest_NQR_line_MHz": 18.4}}}, "ground_state": {"method": "r²SCAN", "program": "dft", "energy_above_hull_meV_per_atom": 113, "magnetic_order": "none"}, "notes_on_the_results": {"notes": ["By Löwdin's projections, Sb's p orbital along the axis of Vzz holds 1.28 electrons, and the two across it 1.19 each on average. These counts move charge from anions to cations, so they compare only between sites with like neighbours, and to about 0.03 electron. In our tests an imbalance of under 0.2 electron followed the gradient poorly.", "At Ca and Ru, a coarser mesh of k-points may change the gradient by up to a quarter, or by 0.04 × 10²¹ V/m² where it is small."]}, "run_times": {"this_property": ["r²SCAN single point with electric field gradients (6 atoms, 2,704 k-points): 9 s on 16 vCPUs (AMD EPYC).", "r²SCAN single point with electric field gradients (6 atoms, 1,372 k-points): 12 s on 4 vCPUs (AMD EPYC).", "r²SCAN single point (6 atoms, 640 k-points): 11 s on 4 vCPUs (AMD EPYC).", "Together these used 3.9 vCPU-minutes."]}}